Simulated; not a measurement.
{"formula": "Li2USn3Se6", "space_group": "C2/m", "property": "refractive index and optical absorption", "method": {"name": "r²SCAN+rVV10 by independent particles, moved to HSE06's gap, without excitons, local fields, phonons or spin–orbit coupling", "program": "dft", "known_error": "We have no test on magnets, and in our tests on 54 other crystals with direct gaps over 1.2 eV, it missed the refractive index measured below the gap by 3% on average."}, "notes": ["Spin–orbit coupling, which is left out, splits a partly filled f shell, and may change the gap and this spectrum markedly.", "The onsets share the error of HSE06's gap. We have no test on such magnets, and in our tests on four magnetic dioxides of actinides HSE06 missed the measured gap by 0.3 eV on average.", "The remaining notes are on the crystal's structure and ground state.", "A partly filled 5f shell has several states in r²SCAN, and a calculation can end in one that is up to 0.1 eV per atom above the lowest, with another gap and another ranking of the magnetic orders.", "The ground state's moments on uranium are the spins alone, without the orbital moments that spin–orbit coupling brings. The real moments on uranium, and their order, may be quite different, or they may vanish.", "r²SCAN puts the filled 5f levels of uranium too high and the empty ones too low, so the real gap may be much wider than r²SCAN's.", "r²SCAN+rVV10 can choose the wrong magnetic order, or give one to a crystal that really has none."], "caution": "Some of these results are doubtful; see the notes after them.", "values": {"refractive_index_at_long_wavelengths": 3.11, "electronic_permittivity": 9.67, "refractive_index_at_589_nm": 3.55, "refractive_index_at_589_nm_by_polarisation": {"along b": 3.41, "at 28° from a": 3.54, "at 46° from c": 3.7}, "birefringence_at_long_wavelengths": 0.216, "birefringence_at_589_nm": 0.294, "abbe_number": null, "onset_of_direct_absorption_at_1_per_μm_eV": 1.58, "onset_above_band_gap_eV": 0.28, "onset_of_direct_absorption_at_10_per_μm_eV": 2.28, "direct_absorption_at_589_nm_per_μm": 1.9, "efficiency_of_an_ideal_solar_cell_0.5_μm_thick_by_direct_absorption_percent": 23.5}, "structure": {"cell": {"a": 7.09, "b": 12.279, "c": 7.351, "beta": 108.08}, "sites": [["Li", "4g", 0, 0.3228, 0], ["U", "2a", 0, 0, 0], ["Sn", "2d", 0, 0.5, 0.5], ["Sn", "4h", 0, 0.1639, 0.5], ["Se", "4i", 0.2413, 0, 0.7504], ["Se", "8j", 0.2419, 0.1618, 0.2289]], "relaxed_in": "r²SCAN+rVV10", "starting_structure": "a calculated one from the Alexandria database"}, "ground_state": {"method": "r²SCAN+rVV10", "program": "dft", "energy_above_hull_meV_per_atom": 54, "magnetic_order": "antiferromagnetic"}, "notes_on_the_results": {"notes": ["Every transition is moved up by 0.88 eV, which makes the least direct gap 1.52 eV, as in HSE06. The band gap in HSE06 is 1.29 eV, and without phonons nothing is absorbed between the two.", "The transition across r²SCAN+rVV10's least direct gap is forbidden or nearly so: its Kane energy 2|p|²/m is under 0.01 eV. The first transition at that point whose mean Kane energy is 1 eV or more lies 1.52 eV higher.", "Some polarisation reaches 1 per μm at 1.55 eV, and at 1.83 eV all of them do, a spread of 0.28 eV. The first polarisation lies at 37° from c and the last at 25° from a, 84° apart.", "Up to 9 eV, the mean ε₂, smoothed by 0.1 eV, has peaks of 1.7 at 1.9 eV and 19 at 5.0 eV.", "Light of 589 nm lies above the direct gap, so the index there is the real part of a complex one, which we haven't tested and which can change fast with the wavelength. The mean index rises by 0.1227 from 656 to 486 nm, for an Abbe number of 20.9, which doesn't count, since the crystal absorbs at or near those wavelengths.", "Sunlight (AM1.5G) offers 36.0 mA/cm² above the band gap of 1.29 eV, of which a film 500 nm thick on a mirror, with no reflection at its front, absorbs 25.8 by direct transitions. With only the radiative loss of a perfect absorber with that gap, a film's efficiency would be 23.5%. That is as uncertain as the absorption near the edge.", "The shift exceeds the gap that it corrects, so the strength of the absorption near the edge is uncertain. Where that absorption is strong, the index is uncertain too, even at long wavelengths. In a magnet one shift for all transitions is crude, and those within an ion's own shell, which colour many such crystals, are missing. With uranium, spin–orbit coupling could lower the edge by anything from almost nothing to about 1.2 eV, and no value from this spectrum is corrected for that. If p, d or f levels of uranium form a band edge, spin–orbit coupling mixes them, which can brighten a weak or forbidden transition, though not one that parity forbids, and can shrink the spread between polarisations. r²SCAN+rVV10 misplaces the f levels of uranium, so the transitions from or to them are unreliable.", "The remaining notes are on the crystal's structure and ground state.", "The ground state's band edges weren't searched for again with spin–orbit coupling, so its gap with that may be too wide."]}, "run_times": {"this_property": ["HSE06 single point with band energies, 2 runs (24 atoms, 12 k-points, bands at 7 k-points, spin-polarised): 21 to 26 min each on 32 vCPUs (Intel Xeon).", "PBEsol+U single point, 2 runs (24 atoms, 4 k-points, spin-polarised): 22 s to 8.6 min each on 4 vCPUs (Intel Xeon).", "PBEsol+U search for the lowest filling of the orbitals (24 atoms, 4 k-points, spin-polarised, light settings): 12 min on 4 vCPUs (Intel Xeon).", "r²SCAN+rVV10 single point with independent-particle optics, 2 runs (24 atoms, 80 k-points, spin-polarised): 27 min (1 k-point for the optics, 60 empty bands) and 4.6 h (134 empty bands, k·p interpolation between the k-points) on 16 vCPUs (Intel Xeon).", "Together these used 107 vCPU-hours."]}}